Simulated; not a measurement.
{"formula": "BaO2", "space_group": "Cmce", "property": "refractive index and optical absorption", "method": {"name": "r²SCAN by independent particles, moved to HSE06's gap, without excitons, local fields, phonons or spin–orbit coupling", "program": "dft", "known_error": "In our tests on 54 crystals with direct gaps over 1.2 eV, it missed the refractive index measured below the gap by 3% on average, while Abbe numbers were about a quarter too high, and absorption near the edge was often only half the measured."}, "notes": ["Local fields, which are strong in a molecule or a molecular ion, would lower the index most along its bonds, and can halve the birefringence.", "The remaining notes are on the crystal's structure and ground state.", "The gap in r²SCAN is typically 20 to 30% too narrow, by our tests."], "values": {"refractive_index_at_long_wavelengths": 1.81, "electronic_permittivity": 3.27, "refractive_index_at_589_nm": 1.84, "refractive_index_at_589_nm_by_polarisation": {"along a": 1.79, "along b": 1.92, "along c": 1.79}, "birefringence_at_long_wavelengths": 0.12, "birefringence_at_589_nm": 0.126, "abbe_number": 39, "onset_of_direct_absorption_at_1_per_μm_eV": 4.57, "onset_above_band_gap_eV": 0.18, "onset_of_direct_absorption_at_10_per_μm_eV": 5.13, "direct_absorption_at_589_nm_per_μm": 0, "efficiency_of_an_ideal_solar_cell_0.5_μm_thick_by_direct_absorption_percent": 0.0}, "measured": ["Measured on BaO2 (I4/mmm): refractive index 1.85 (at 589 nm, greatest principal value).", "Measured on BaO2 (I4/mmm): refractive index 1.775 (at 589 nm, middle principal value)."], "structure": {"cell": {"a": 13.581, "b": 8.14, "c": 7.658}, "sites": [["Ba", "8d", 0.2299, 0, 0], ["Ba", "8f", 0, 0.1848, 0.3581], ["O", "16g", 0.1157, 0.0821, 0.7002], ["O", "16g", 0.1392, 0.239, 0.6113]], "relaxed_in": "r²SCAN", "starting_structure": "a calculated one from the Alexandria database"}, "ground_state": {"method": "r²SCAN", "program": "dft", "energy_above_hull_meV_per_atom": 73, "magnetic_order": "none"}, "notes_on_the_results": {"notes": ["Every transition is moved up by 1.24 eV, which makes the least direct gap 4.42 eV, as in HSE06. The band gap in HSE06 is 4.39 eV, and without phonons nothing is absorbed between the two.", "The transition across r²SCAN's least direct gap, at Γ, is forbidden or nearly so: its Kane energy 2|p|²/m is under 0.01 eV. The first transition at that point whose mean Kane energy is 1 eV or more lies 2.38 eV higher.", "Some polarisation reaches 1 per μm at 4.50 eV, and at 4.76 eV all of them do, a spread of 0.25 eV. By axis, it is first reached at 4.50 eV along a, 4.72 eV along b and 4.66 eV along c.", "Up to 11 eV, the mean ε₂, smoothed, has a peak of 1.4 at 6.5 eV.", "The onsets share the error of HSE06's gap. In our tests on crystals other than halides to which it gave 4 to 6 eV, HSE06 missed 14 measured band gaps by 0.4 eV on average, nearly always too narrow, and 28 edges of absorption by as much, either way.", "The remaining notes are on the crystal's structure and ground state.", "The crystal lies 73 meV per atom above another structure of this formula, a measured one (COD 9013413) in space group I4/mmm."]}, "run_times": {"this_property": ["HSE06 single point with band energies (24 atoms, 3×3×3 k-mesh, bands at 6 k-points): 25 s on 16 vCPUs (AMD EPYC).", "r²SCAN single point with independent-particle optics, 2 runs (24 atoms, 48 k-points): 36 s (1 k-point for the optics, 82 empty bands) and 31 min (125 empty bands) on 4 vCPUs (AMD EPYC).", "Together these used 2.2 vCPU-hours."]}}